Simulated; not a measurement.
{"material": "Lu₃Si₅ on ZnO(10-10)", "family": "contacts to zinc oxide and gallium oxide", "design": {"semiconductor": "ZnO", "face": "(10-10)", "contact": "Lu3Si5"}, "name": "Lu₃Si₅ on ZnO(10-10)", "semiconductor": "ZnO", "semiconductor_face": "(10-10)", "contact": "Lu3Si5", "contact_structure": "AlB₂ type with ordered vacancies", "contact_space_group": "P-62m", "spin": "none, so any magnetic order is left out", "terminating_element": null, "segregated_element": null, "method": "Periodic cells of alternating semiconductor and contact, each with two interfaces and its own orientation of the contact, which takes the strain. The learned potential PET-MAD chose each cell's endings and arrangement. Our DFT code then relaxed all but the semiconductor's middle in r²SCAN (PAW, 480 eV). That build's own runs of the bulk crystals set its energies and levels against tables of the crystals' lattices, energies of formation and HSE06 band edges. A barrier joins r²SCAN's Fermi level to the bulk's HSE06 band edges through the electrostatic potential in that middle, with spin–orbit coupling in the valence edge. It and the interface energy are means of the cell's two interfaces. The interface energy is against the bulk semiconductor and the strained contact, whose strain energy is the learned potential's, at the chemical potentials given, which are in the middle of any range that is left free, and against the pure element for any added atoms. That with no reservoir has each cell at the potentials that favour it least, of those that the two crystals allow. A relaxation has settled once its forces are under 0.12 eV/Å and the next step promises under 0.03 eV, or once they are under 0.35 eV/Å and two steps have gained under 0.03 eV.", "check_against_measurements": {"summary": "This method failed its comparison with measurements on such contacts. Against published electron barriers of 28 contacts on ZnO and β-Ga₂O₃, it was 0.57 eV off (root mean square), and 0.28 eV too low on average. The difference between two contacts was 0.75 eV off, which is worse than the 0.25 eV of predicting none, as it makes barriers vary with the metal far more than measured ones do. Compounds and interface energies are unchecked. That comparison came before the search was made to favour stoichiometric faces, and a rerun of most of its cases was still worse than predicting none. The calculated gaps of ZnO and β-Ga₂O₃ are only 2.50 and 4.19 eV, against a measured 3.35 (as quoted in Allen's thesis, University of Canterbury, 2008) and 4.88 (as quoted by Mock et al., Physical Review B 96, 245205, 2017), so hole barriers are probably too low. So these values are this method's, and aren't known to be a real contact's.", "properties": {}}, "notes": ["the 4f electrons of Lu are held in the core, as for a trivalent atom", "every interface is clean and at 0 K; the search lets the outer 3 to 4 Å of each crystal mix, which for a reactive metal can take up most or all of the contact, as that may be only 11 Å thick", "the search is short and can miss the lowest arrangement, and the barriers have no image lowering or band bending", "the k-mesh is shifted to leave out the zone's centre, so states at a band's very edge aren't sampled; a negative barrier means that the Fermi level lies in the band, and its size is rough", "VASP supplied the band edges' small steps from the k-mesh to the true extrema, and the spin–orbit shift", "in choosing the cells, any more or less O than a stoichiometric face has was priced at whichever end of the semiconductor's range of chemical potentials favours it least"], "caution": "Some of these results are doubtful; see the notes after them.", "electron_barrier_eV": 0.02, "hole_barrier_eV": 2.48, "hse06_band_gap_eV": 2.5, "interface_energy_J_per_m2": -3.7, "interface_energy_with_no_reservoir_J_per_m2": -1.15, "values_are": "means over the cells", "cells_without_a_result": 0, "barrier_standard_error_eV": 0.93, "barrier_standard_error_is": "from the difference between a cell's two interfaces", "chemical_potentials_against_the_elements_eV": {"Zn": -1.64, "O": -1.64, "Lu": -0.85, "Si": -0.51}, "cells": [{"contact_face": "(0001)", "contact_strains_percent": [0.5, -6.4], "area_angstrom2": 33.8, "formula": "Lu14O34Si15Zn30", "electron_barrier_eV": 0.02, "hole_barrier_eV": 2.48, "interface_energy_J_per_m2": -3.7, "rough_electron_barriers_at_the_semiconductors_upper_and_lower_faces_from_the_field_in_its_middle_eV": [-0.91, 0.95], "k_mesh": [6, 6, 1], "largest_force_eV_per_angstrom": 0.067, "relaxation_settled": true, "thickest_mixed_layer_angstrom": 3.7, "contact_atoms": 29, "contact_atoms_over_3.6_angstrom_from_the_semiconductors": 14, "structure_from_the_learned_potential": {"lattice_angstrom": [[3.239, 5.226, 0.0], [-3.239, 5.226, 0.0], [1.185, 2.458, 39.633]], "species": ["Si", "Si", "Si", "Si", "Si", "Zn", "Lu", "O", "O", "Lu", "Lu", "O", "O", "Lu", "O", "Zn", "Zn", "Zn", "O", "Zn", "O", "O", "Zn", "O", "Zn", "Zn", "O", "Zn", "O", "Zn", "O", "Zn", "O", "Zn", "O", "Zn", "O", "Zn", "O", "Zn", "O", "Zn", "O", "Zn", "O", "Zn", "O", "Zn", "O", "Zn", "O", "Zn", "O", "Zn", "O", "Zn", "O", "Zn", "Zn", "O", "O", "Zn", "O", "O", "Zn", "Zn", "Zn", "O", "Zn", "O", "Lu", "O", "O", "O", "Lu", "Lu", "Lu", "Si", "Si", "Si", "Si", "Si", "Lu", "Lu", "Lu", "Si", "Si", "Si", "Si", "Si", "Lu", "Lu", "Lu"], "cartesian_positions_angstrom": [[-0.065, 7.453, -16.011], [0.882, 5.308, -16.016], [0.825, 1.899, -15.962], [-0.742, 3.618, -15.845], [-0.014, 10.16, -15.846], [0.708, 8.6, -13.99], [-0.987, 5.775, -13.746], [0.698, 5.224, -12.672], [-2.191, 6.445, -12.1], [1.875, 6.787, -11.703], [1.53, 3.493, -11.653], [0.268, 7.975, -10.789], [-0.331, 3.281, -10.618], [-2.027, 4.789, -10.547], [2.362, 5.131, -10.541], [-0.229, 7.114, -9.097], [0.237, 2.153, -9.011], [-0.043, 5.245, -7.568], [0.004, 8.512, -7.595], [-3.218, 5.269, -7.498], [0.004, 3.295, -7.436], [1.612, 5.848, -6.597], [1.592, 7.85, -6.561], [-1.625, 5.871, -6.471], [-1.585, 7.866, -6.5], [1.617, 5.262, -4.682], [1.625, 3.278, -4.667], [-1.618, 5.212, -4.634], [-1.624, 3.228, -4.696], [0.0, 2.62, -3.74], [0.0, 0.64, -3.74], [0.0, 7.846, -3.74], [0.0, 5.866, -3.74], [0.0, 0.008, -1.87], [0.0, 8.479, -1.87], [0.0, 5.233, -1.87], [0.0, 3.253, -1.87], [1.619, 2.62, -0.935], [-1.619, 5.866, -0.935], [-1.619, 2.62, -0.935], [1.619, 5.866, -0.935], [-1.619, 5.233, 0.935], [-1.619, 3.253, 0.935], [1.619, 5.233, 0.935], [1.619, 3.253, 0.935], [0.0, 7.846, 1.87], [0.0, 5.866, 1.87], [0.0, 2.62, 1.87], [0.0, 0.64, 1.87], [0.0, 5.233, 3.74], [0.0, 3.253, 3.74], [0.0, 0.008, 3.74], [0.0, 8.479, 3.74], [-1.633, 2.598, 4.624], [1.618, 5.849, 4.686], [1.634, 2.625, 4.647], [-1.619, 5.876, 4.663], [-1.574, 5.217, 6.49], [1.571, 5.184, 6.531], [-1.632, 3.243, 6.545], [1.638, 3.209, 6.604], [-0.02, 2.45, 7.164], [-0.007, 0.551, 7.373], [0.014, 5.879, 7.461], [0.039, 7.895, 7.59], [-0.679, 5.608, 9.295], [0.102, 0.542, 9.386], [0.137, 8.769, 9.456], [-1.428, 2.497, 10.15], [-0.047, 4.083, 10.383], [1.68, 2.89, 10.517], [-1.396, 6.575, 12.191], [1.954, 4.322, 12.259], [-1.447, 2.715, 12.292], [-0.33, 4.634, 12.501], [-0.296, 0.997, 13.092], [-0.149, 8.017, 13.424], [-2.064, 4.774, 15.256], [0.387, 6.012, 15.261], [1.115, 2.194, 15.41], [-1.245, 2.567, 15.462], [2.031, 4.379, 15.498], [-0.078, 7.904, 17.463], [-0.078, 4.24, 17.475], [-0.214, 0.857, 17.503], [0.412, 6.08, 19.516], [2.044, 4.358, 19.52], [1.203, 2.183, 19.53], [-1.202, 2.57, 19.523], [-2.037, 4.749, 19.508], [-0.07, 7.914, 21.579], [-0.059, 4.239, 21.555], [-0.229, 0.85, 21.542]]}, "structure_relaxed_in_r2scan": {"lattice_angstrom": [[3.239, 5.226, 0.0], [-3.239, 5.226, 0.0], [1.26, 2.532, 39.731]], "species": ["Si", "Si", "Si", "Si", "Si", "Zn", "Lu", "O", "O", "Lu", "Lu", "O", "O", "Lu", "O", "Zn", "Zn", "Zn", "O", "Zn", "O", "O", "Zn", "O", "Zn", "Zn", "O", "Zn", "O", "Zn", "O", "Zn", "O", "Zn", "O", "Zn", "O", "Zn", "O", "Zn", "O", "Zn", "O", "Zn", "O", "Zn", "O", "Zn", "O", "Zn", "O", "Zn", "O", "Zn", "O", "Zn", "O", "Zn", "Zn", "O", "O", "Zn", "O", "O", "Zn", "Zn", "Zn", "O", "Zn", "O", "Lu", "O", "O", "O", "Lu", "Lu", "Lu", "Si", "Si", "Si", "Si", "Si", "Lu", "Lu", "Lu", "Si", "Si", "Si", "Si", "Si", "Lu", "Lu", "Lu"], "cartesian_positions_angstrom": [[-0.116, 7.361, -16.086], [0.832, 5.259, -16.007], [0.808, 1.815, -15.968], [-0.707, 3.533, -15.922], [-0.104, 10.138, -15.989], [0.703, 8.566, -14.14], [-1.036, 5.753, -13.665], [0.64, 5.238, -12.639], [-2.228, 6.476, -12.078], [1.823, 6.811, -11.668], [1.45, 3.517, -11.594], [0.202, 8.014, -10.828], [-0.413, 3.286, -10.591], [-2.105, 4.823, -10.485], [2.322, 5.137, -10.596], [-0.161, 7.113, -9.108], [0.169, 2.167, -8.969], [0.028, 5.306, -7.594], [0.034, 8.588, -7.618], [-3.185, 5.354, -7.521], [0.016, 3.361, -7.415], [1.656, 5.901, -6.537], [1.596, 7.892, -6.567], [-1.576, 5.913, -6.471], [-1.556, 7.901, -6.539], [1.618, 5.254, -4.693], [1.628, 3.273, -4.662], [-1.617, 5.226, -4.668], [-1.626, 3.246, -4.672], [0.0, 2.62, -3.74], [0.0, 0.64, -3.74], [0.0, 7.846, -3.74], [0.0, 5.866, -3.74], [0.0, 0.008, -1.87], [0.0, 8.479, -1.87], [0.0, 5.233, -1.87], [0.0, 3.253, -1.87], [1.619, 2.62, -0.935], [-1.619, 5.866, -0.935], [-1.619, 2.62, -0.935], [1.619, 5.866, -0.935], [-1.619, 5.233, 0.935], [-1.619, 3.253, 0.935], [1.619, 5.233, 0.935], [1.619, 3.253, 0.935], [0.0, 7.846, 1.87], [0.0, 5.866, 1.87], [0.0, 2.62, 1.87], [0.0, 0.64, 1.87], [0.0, 5.233, 3.74], [0.0, 3.253, 3.74], [0.0, 0.008, 3.74], [0.0, 8.479, 3.74], [-1.635, 2.601, 4.64], [1.617, 5.854, 4.669], [1.634, 2.618, 4.656], [-1.618, 5.872, 4.656], [-1.577, 5.219, 6.5], [1.56, 5.169, 6.521], [-1.648, 3.241, 6.553], [1.62, 3.196, 6.603], [-0.041, 2.45, 7.19], [-0.021, 0.545, 7.328], [0.015, 5.883, 7.437], [0.019, 7.894, 7.632], [-0.673, 5.641, 9.291], [0.097, 0.576, 9.341], [0.14, 8.777, 9.462], [-1.396, 2.509, 10.16], [-0.034, 4.144, 10.385], [1.697, 2.966, 10.573], [-1.39, 6.643, 12.186], [1.95, 4.356, 12.275], [-1.432, 2.732, 12.261], [-0.378, 4.684, 12.467], [-0.328, 0.997, 13.138], [-0.094, 8.063, 13.416], [-2.028, 4.755, 15.232], [0.377, 6.014, 15.267], [1.158, 2.216, 15.454], [-1.22, 2.557, 15.449], [2.038, 4.386, 15.482], [-0.028, 7.937, 17.485], [-0.037, 4.209, 17.492], [-0.29, 0.851, 17.532], [0.487, 6.068, 19.535], [2.054, 4.323, 19.558], [1.19, 2.166, 19.556], [-1.164, 2.585, 19.553], [-2.05, 4.735, 19.542], [0.003, 7.952, 21.588], [0.005, 4.181, 21.576], [-0.336, 0.842, 21.569]]}}], "notes_on_the_results": {"notes": ["in cell 1 one or more of the contact's atoms have at least four O neighbours, as in their oxide, which the mixed layer's thickness can miss; the barrier is that of this reacted interface", "in cell 1 the two interfaces together hold much more O than the semiconductor's formula gives, as the search could add and remove atoms; a real contact with less O to draw on could have another barrier", "at electron barriers under 0.37 eV the Fermi level is inside r²SCAN's own conduction band, whose electrons may hold the barrier up", "in its cell the two crystals have mixed, so the interface isn't abrupt: the barrier there is that of the mixed layer found, and not of the contact's own crystal and face, and the interface energy includes the heat of that reaction, as far as this thin cell and short search let it go", "the search could add or remove atoms at the chemical potentials given, as if from a reservoir, and the interface energy includes what that gained; had the two crystals been their only source, with pure elements left over, the same cells would give −1.15 J/m², or less if those elements reacted in turn", "the bulk lattices, and any relaxation that isn't's, with its printed forces, are from older builds, which hold a lanthanide's 4f shell in the core by other PAW files: pslibrary's, with an added f projector"]}, "run_times": ["structure search with the learned potential PET-MAD (93 atoms): 641 s on 16 vCPUs (AMD EPYC).", "r²SCAN relaxation in our DFT code (93 atoms): 313 s on 16 vCPUs (Intel Xeon).", "r²SCAN single point of a contact's cell in our DFT code (93 atoms): 312 s on 16 vCPUs (Intel Xeon).", "r²SCAN single point of the bulk semiconductor in our DFT code (4 atoms): 3 s on 16 vCPUs (AMD EPYC).", "r²SCAN single points of the bulk references in our DFT code, 5 runs (2 to 8 atoms): 3 to 15 s each on 8 vCPUs (AMD EPYC, Intel Xeon).", "r²SCAN single points of the bulk references in our DFT code (2 atoms): 5 s on 16 vCPUs (AMD EPYC)."]}